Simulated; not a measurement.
{"formula": "MgZnSe2", "space_group": "R3m", "property": "Seebeck coefficient against doping and temperature", "of": {"carriers": "electrons"}, "method": {"name": "Boltzmann equation at a constant relaxation time, on r²SCAN's bands with spin–orbit coupling and without rVV10", "program": "The DFT code and BoltzTraP2 26.3.1", "known_error": "In our only tests with gaps over 1 eV in r²SCAN, on three oxides and TiCoSb, whose gaps reach 2.2 eV, it fell short of all 14 measured coefficients, typically by a third."}, "notes": ["BoltzTraP2 interpolated the bands from 144 k-points that symmetry leaves distinct, and misses further points near the edges by about 1 meV.", "Each mass is that of one parabolic band with as many electrons and the same conductivity or Seebeck coefficient.", "The values without an axis are for grains of all orientations side by side.", "While one sign of carrier conducts, the coefficient depends on how the relaxation time changes with energy, and not on its length. The second set of values has scattering in proportion to the density of states, which in doped crystals missed measurements by more, nearly always falling short, and sometimes had the wrong sign.", "The highest power factor is sought among the dopings of 10¹⁷ to 10²¹ per cm³ that give the coefficient the carriers' own sign, and leave the Fermi level within 0.5 eV of the gap.", "Doping only moves the Fermi level in the static crystal's bands, which is crude at 10²¹ per cm³. Phonon drag and polarons are left out, and whether the crystal can be so doped or so heated isn't calculated.", "The remaining notes are on the crystal's structure and ground state.", "The gap in r²SCAN+rVV10 is typically 20 to 30% too narrow, by our tests."], "caution": "Some of these results are doubtful; see the notes after them.", "structure": {"cell": {"a": 4.084, "c": 20.106}, "sites": [["Mg", "3a", 0, 0, 0], ["Zn", "3a", 0, 0, 0.5001], ["Se", "3a", 0, 0, 0.1279], ["Se", "3a", 0, 0, 0.6216]], "relaxed_in": "r²SCAN+rVV10", "starting_structure": "a calculated one from the Alexandria database"}, "values": {"net_doping_per_cm3": [1e+18, 1e+19, 1e+20, 1e+21], "seebeck_coefficient_microvolt_per_K": {"300 K": [-264, -100, -26, null], "600 K": [-354, -170, -53, null], "900 K": [-409, -219, -78, null]}, "seebeck_coefficient_with_scattering_by_density_of_states_microvolt_per_K": {"300 K": [-214, -65, -9, null], "600 K": [-300, -122, -19, null], "900 K": [-351, -164, -32, null]}, "seebeck_coefficient_by_axis_microvolt_per_K": {"a": {"300 K": [-264, -100, -27, null], "600 K": [-354, -171, -54, null], "900 K": [-410, -220, -80, null]}, "c": {"300 K": [-263, -99, -25, null], "600 K": [-352, -168, -49, null], "900 K": [-406, -216, -73, null]}}, "conductivity_over_relaxation_time_1e18_per_ohm_m_s": {"300 K": [0.17, 1.6, 12, null], "600 K": [0.16, 1.5, 12, null], "900 K": [0.15, 1.4, 12, null]}, "conductivity_over_relaxation_time_by_axis_1e18_per_ohm_m_s": {"a": {"300 K": [0.18, 1.8, 14, null], "600 K": [0.17, 1.7, 14, null], "900 K": [0.16, 1.6, 13, null]}, "c": {"300 K": [0.13, 1.2, 9.1, null], "600 K": [0.12, 1.2, 8.9, null], "900 K": [0.11, 1.1, 8.6, null]}}, "fermi_level_above_the_conduction_band_bottom_eV": {"300 K": [-0.01, 0.09, 0.4, null], "600 K": [-0.08, 0.07, 0.39, null], "900 K": [-0.17, 0.03, 0.38, null]}, "conductivity_mass_in_electron_masses": {"300 K": [0.17, 0.18, 0.23, null], "600 K": [0.18, 0.19, 0.23, null], "900 K": [0.19, 0.2, 0.24, null]}, "seebeck_mass_in_electron_masses": {"300 K": [0.16, 0.17, 0.19, null], "600 K": [0.17, 0.17, 0.19, null], "900 K": [0.17, 0.18, 0.19, null]}, "highest_power_factor_over_relaxation_time_1e10_W_per_m_K2_s": {"300 K": 1.6, "600 K": 4.5, "900 K": 8.1}, "doping_at_that_power_factor_per_cm3": {"300 K": 6e+18, "600 K": 2e+19, "900 K": 3e+19}, "seebeck_coefficient_at_that_power_factor_microvolt_per_K": {"300 K": -134, "600 K": -134, "900 K": -135}, "gap_of_these_bands_eV": 2.15}, "ground_state": {"method": "r²SCAN+rVV10", "program": "dft", "energy_above_hull_meV_per_atom": 32, "magnetic_order": "none"}, "notes_on_the_results": {"notes": ["The bands have a gap of 2.15 eV, against a gap of 2.27 eV without spin–orbit coupling.", "Within 0.3 eV of their bottom, the conduction bands have minima at Γ (one valley).", "A null Seebeck coefficient at one doping is where the Fermi level would lie over 0.5 eV beyond the gap, which wasn't calculated.", "The remaining notes are on the crystal's structure and ground state.", "Another structure of this formula, one from Alexandria in space group Pna2_1, lies 8 meV per atom below the crystal."]}, "run_times": {"this_property": ["r²SCAN single point, 2 runs (4 atoms): 5 s (108 k-points) and 8 s (500 k-points) on 4 vCPUs (AMD EPYC).", "r²SCAN single point with band energies, 2 runs (4 atoms, 108 k-points): 4 s (bands at 3 k-points) and 6 s (bands at 68 k-points) on 4 vCPUs (AMD EPYC).", "r²SCAN+SOC single point with band energies, 4 runs (4 atoms, 108 k-points): from 11 s (bands at 8 k-points) to 24 s (bands at 58 k-points) on 4 vCPUs (AMD EPYC), summing to 70 s.", "BoltzTraP2, band interpolation and Boltzmann transport (4 atoms, 12 bands, 144 irreducible k-points): 28 s on 4 vCPUs (AMD EPYC).", "BoltzTraP2, band interpolation and search for valleys (4 atoms, 12 bands, 144 irreducible k-points): 27 s on 4 vCPUs (AMD EPYC).", "Together these used 9.9 vCPU-minutes."]}}